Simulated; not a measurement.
{"formula": "La6TeO12", "space_group": "R-3", "property": "large polarons", "method": {"name": "r²SCAN, by Fröhlich's model and Feynman's solution of it, from the band masses, the Born charges and the vibrations at Γ", "program": "dft", "known_error": "In our tests on six simple semiconductors and halides, the electrons' coupling lay within 20% of the value that follows from measurements in five (listed by Devreese, arXiv:cond-mat/0004497) and was half of it in CuCl (whose measured phonon we took from memory), and holes, edges of d or f bands and compounds of Pb, Bi or Po weren't tested."}, "notes": ["Spin–orbit coupling is left out. Where an edge is made of the levels of Te, other than s levels, it can change that carrier's mass severalfold, and the other values change with the mass.", "Masses are in electron masses, at the polar phonons' energy from each band edge, and α is the Fröhlich coupling. The model leaves out short-range forces, which can trap a carrier whatever its α.", "Here k is in the reciprocal vectors of the cell that is given.", "The remaining notes are on the crystal's structure and ground state.", "The gap in r²SCAN is typically 20 to 30% too narrow, by our tests."], "values": {"electron_frohlich_coupling": 3.05, "electron_polaron_binding_meV": 197, "electron_polaron_mass_m_e": 2.4, "hole_frohlich_coupling": null, "hole_polaron_binding_meV": null, "hole_polaron_mass_m_e": null, "mean_longitudinal_polar_phonon_meV": 62}, "structure": {"cell": {"a": 10.354, "c": 9.928}, "sites": [["La", "18f", 0.0462, 0.2537, 0.649], ["Te", "3a", 0, 0, 0], ["O", "18f", 0.0364, 0.2278, 0.4049], ["O", "18f", 0.0415, 0.176, 0.8932]], "relaxed_in": "r²SCAN", "starting_structure": "a calculated one from the Open Quantum Materials Database"}, "ground_state": {"method": "r²SCAN", "program": "dft", "energy_above_hull_meV_per_atom": 0, "magnetic_order": "none"}, "notes_on_the_results": {"notes": ["ε∞ is 4.06 and ε₀ is 17.3, and 1/ε∞ − 1/ε₀, as a mean over directions, is 0.188. The longitudinal polar modes that screen most lie between 44 and 79 meV.", "Electrons, at Γ: the conductivity mass is 1.2, and α uses ⟨√m⟩² = 1.2. Summed over the polar modes, α is 3.05, and with a mean phonon of 62 meV the length √(ħ/2mω) is 7.3 Å. The polaron is bound by 197 meV, and its mass is 2.4.", "Holes, at the zone-boundary point k = (0.5, 0.5, 0): the conductivity mass is 6.4, and α uses ⟨√m⟩² = 6.6. Summed over the polar modes, α is 7.32, and with a mean phonon of 62 meV the length √(ħ/2mω) is 3.1 Å. The polaron is bound by 531 meV, and its mass is 260. With the band's anisotropy, the coupling adds to the polaron's mass, to first order, as α = 10.53 would in a round band. By direction and band, the masses run from about 1.3 to 35 or more, so one mass stands for them only roughly. The polaron's binding and mass are unsure, since so strongly coupled a carrier may well trap itself and hop, which a large polaron's model doesn't describe. Many carriers would lie further from the edge than the band was followed, so the conductivity mass and the polaron's mass are rough. None of these numbers for the holes counts as a value, since in some directions their band turns back short of the energy at which its mass is fitted, so that the fitted masses jump from one direction to the next, and since in r²SCAN another valley at a point near k = (0.58, −0.42, 0.06), or a flat stretch of the band, lies within 0.05 eV of their edge, and the model leaves that out.", "Each band within 0.12 eV of an edge is calculated out to 0.4 Å⁻¹ from it, and interpolated smoothly between the calculated directions. The conductivity mass is from the carriers' mean squared speed in those bands, by Boltzmann's weights. Their kT is set to two fifths of the phonons' energy, so that a parabolic band's current would be carried at that energy.", "For the coupling and the range of masses, a band is taken as a parabola in each direction, which understates α and the polaron's mass where it flattens further out. Where it doesn't reach the phonons' energy, the parabola is fitted where it comes nearest to that, and is rough. In the coupling, a split-off band counts by its Boltzmann factor at 300 K, or is left out if it's over 0.04 eV away and flat in some direction. A polaron's mass is the conductivity mass times the factor that Feynman's whole solution gives for the ellipsoid that best fits its band."]}, "run_times": {"this_property": ["r²SCAN DFPT Γ-point phonons, permittivity and Born charges with their ground state (19 atoms, 54 k-points, further k-points of its own for the field's response): 41 s on 16 vCPUs (AMD EPYC).", "r²SCAN single point with band energies, 2 runs (19 atoms, 54 k-points): 15 s (bands at 77 k-points) and 21 s (bands at 189 k-points) on 16 vCPUs (AMD EPYC).", "r²SCAN single point with band energies, 2 runs (19 atoms, 54 k-points, bands at 15 k-points): 19 to 21 s each on 4 vCPUs (AMD EPYC).", "Together these used 23 vCPU-minutes."]}}